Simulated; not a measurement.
{"formula": "LaNi4Ga8", "space_group": "I4/mmm", "property": "orbital make-up of the electronic states", "method": {"name": "r²SCAN, with Löwdin's projections of the states", "program": "our DFT code", "known_error": "In our tests on 61 crystals, our DFT code and VASP agreed within 0.05 eV on a centre and 1 point on a share nine times in ten, but another choice of orbitals often changes a share by 10 to 60% of itself, and typically moves a centre by 0.1 eV, or by 0.3 for an early metal's d and 0.7 for a metal's p."}, "notes": ["Our DFT code projects the states on free atoms' orbitals, made orthogonal by Löwdin's method, and our own script averages over energy, so counts and shares are approximate.", "A shell's centre is the mean energy of the middle 80% of its filled states, over all its element's atoms, and its marks are the means around their 10% and 90% points. Its count includes its share of the bonds, so a formally empty shell has one too.", "Energies are from the Fermi level, and states are counted down to −12 eV, or −17 for La 5d, Ga 4s and Ga 4p. A shell may have gaps between its marks, so its centre is a mean and needn't be a level. Weight in a distant band can pull a mark far out, and the centre too.", "Densities of states are of both spins, and are converged to about 5%, except beside narrow peaks and in dips. Those at the Fermi level are averaged over about 0.1 eV, so beside a steep edge they take in its tail.", "The rest of the states lies in shells that aren't named, such as most elements' outer s, or in no orbital, as between the atoms. Most metals' empty p shells aren't projected on, so their neighbours' counts and shares take in part of that weight.", "The d shell of La is wide enough to take in part of the neighbours' states, so its weight in the filled states and at the Fermi level can be too high.", "The f shell of La is empty in the free atom, so its count is mixed in from other states, and its weight in the filled states and at the Fermi level depends much on the projection."], "values": {"filled_shells": {"La 5d": {"electrons_per_atom": 2.6, "centre_eV": -3.13, "lower_mark_eV": -7.6, "upper_mark_eV": -0.6}, "La 4f": {"electrons_per_atom": 0.2, "centre_eV": -2.16, "lower_mark_eV": -5.2, "upper_mark_eV": -0.3}, "Ni 3d": {"electrons_per_atom": 8.9, "centre_eV": -2.1, "lower_mark_eV": -3.6, "upper_mark_eV": -1.0}, "Ga 4s": {"electrons_per_atom": 1.0, "centre_eV": -6.99, "lower_mark_eV": -10.7, "upper_mark_eV": -2.8}, "Ga 4p": {"electrons_per_atom": 2.2, "centre_eV": -4.26, "lower_mark_eV": -9.2, "upper_mark_eV": -1.0}}, "states_at_the_fermi_level_per_eV_per_atom": 0.36, "mean_states_per_eV_per_atom_in_ranges_from_the_fermi_level": {"−1.5 to 0 eV": 0.72, "−0.3 to 0 eV": 0.39, "0 to 0.3 eV": 0.38, "0 to 1.5 eV": 0.33}, "shares_at_the_fermi_level_percent": {"Ni 3d": 46, "Ga 4p": 29, "La 5d": 10, "Ga 4s": 9, "La 4f": 2, "the rest": 4}, "states_at_the_fermi_level_per_eV_per_atom_of_its_element": {"La 5d": 0.46, "La 4f": 0.083, "Ni 3d": 0.53, "Ga 4s": 0.05, "Ga 4p": 0.17}}, "structure": {"cell": {"a": 8.641, "c": 5.121}, "sites": [["La", "2a", 0, 0, 0], ["Ni", "8f", 0.25, 0.25, 0.25], ["Ga", "8i", 0.3466, 0, 0], ["Ga", "8j", 0.2727, 0.5, 0]], "relaxed_in": "r²SCAN", "starting_structure": "a calculated one from the Alexandria database"}, "ground_state": {"method": "r²SCAN", "program": "our DFT code", "energy_above_hull_meV_per_atom": 97, "magnetic_order": "none"}, "notes_on_the_results": {"notes": ["Within 1.5 eV of the Fermi level the density of states, per eV and atom and averaged over about 0.1 eV, is highest (1.75) at −1.30 eV. It stays above half of that from −2.93 to −1.12 eV, which reaches beyond those 1.5 eV. Within 1.5 eV of the Fermi level it is lowest (0.28) at +0.60 eV."]}, "run_times": {"this_property": ["Our DFT code, r²SCAN single point with density of states (13 atoms, 8×8×8 k-mesh, 15×15×15 k-mesh for the density of states): 24 s on 16 vCPUs (AMD EPYC)."]}}